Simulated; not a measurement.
{"formula": "K2Th(AsO4)2", "space_group": "P2_1/c", "property": "band gap", "method": {"name": "HSE06, without phonons or spin–orbit coupling, but for the values that name the coupling", "program": "dft"}, "notes": ["HSE06's band edges were sought on its k-mesh, at points where the ground state's bands lie at or near their edges, and where its own levels pointed to a narrower gap. So a place that symmetry doesn't fix is usually taken from those bands, and is only rough.", "The change that spin–orbit coupling makes to the gap is from HSE06 made self-consistent with it.", "Coordinates of k are in the reciprocal axes of the conventional cell."], "values": {"band_gap_eV": 6.18, "gap_type": "indirect, but nearly direct", "valence_top_at": "near k = (0.18, 0, 0.08)", "conduction_bottom_at": "Γ", "least_direct_gap_eV": 6.2, "least_direct_gap_at": "Γ", "band_gap_with_spin_orbit_eV": 6.13, "gap_type_with_spin_orbit": "direct, or nearly so", "least_direct_gap_with_spin_orbit_eV": 6.13}, "structure": {"cell": {"a": 7.777, "b": 11.412, "c": 9.948, "beta": 116.39}, "sites": [["K", "4e", 0.1443, 0.1258, 0.0433], ["K", "4e", 0.3348, 0.1201, 0.4535], ["Th", "4e", 0.2559, 0.6364, 0.2805], ["As", "4e", 0.0639, 0.6387, 0.8538], ["As", "4e", 0.4664, 0.6324, 0.6409], ["O", "4e", 0.027, 0.0151, 0.7445], ["O", "4e", 0.0413, 0.2403, 0.2492], ["O", "4e", 0.0497, 0.6413, 0.0182], ["O", "4e", 0.2328, 0.6057, 0.5241], ["O", "4e", 0.292, 0.6568, 0.8792], ["O", "4e", 0.4261, 0.022, 0.7362], ["O", "4e", 0.4437, 0.139, 0.9863], ["O", "4e", 0.497, 0.7386, 0.2318]], "relaxed_in": "r²SCAN", "starting_structure": "a measured one from the Crystallography Open Database"}, "ground_state": {"method": "r²SCAN", "program": "dft", "energy_above_hull_meV_per_atom": 0, "band_gap_eV": 5.02, "band_gap_with_spin_orbit_eV": 4.98, "magnetic_order": "none"}, "notes_on_the_results": {"notes": ["At their nearest, the two edges' k-points lie 0.20 Å⁻¹ apart."], "on_the_method": {"known_error": "In our tests on 19 crystals other than halides to which it gave over 6 eV, HSE06 missed the measured gap, mostly an edge of absorption, by 0.65 eV on average, and was usually too narrow."}}, "run_times": {"this_property": ["HSE06 single point with band energies, 2 runs (52 atoms): 36 s (6 k-points, bands at 2 k-points) and 63 s (8 k-points, bands at 7 k-points) on 32 vCPUs.", "HSE06+SOC single point with band energies (52 atoms, 6 k-points, bands at 2 k-points): 4.5 min on 32 vCPUs (Intel Xeon).", "Together these used 3.3 vCPU-hours."]}}